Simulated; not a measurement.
{"formula": "BaNiO3", "space_group": "P6_3/mmc", "property": "point defect", "of": {"defect": "Ba vacancy"}, "method": {"name": "r²SCAN supercell at one k-point, searched from several starting structures in PBEsol, corrected for its size, and set against HSE06's band edges", "program": "VASP 6.6.1, with our DFT code for the band edges and the permittivity, and pydefect 0.10.1 for the correction", "known_error": "This sort of defect wasn't checked systematically, but donors' levels deeper than 0.1 eV were 0.4 eV from measured ones on average, and anion vacancies' 0.6 eV; formation energies were 0.5 eV off for Schottky and Frenkel pairs, nearly all in halides, and a like calculation of neutral oxygen vacancies was 0.8 eV off."}, "notes": ["Charges from +2 to −2 were calculated, in a supercell of 60 atoms whose images lie 9.6 Å apart. There, at one mean-value k-point, away from Γ, VASP relaxed 26 defect structures with PBEsol, and then, with r²SCAN, the best at each charge that the defect held. A relaxation stops, often at its first step in the second functional, once it is predicted to gain under 4 meV more in the first or 8 meV in the second, and that gain is counted. One that runs out of steps may have up to 50 meV left. The size correction (after Kumagai and Oba) uses a static permittivity of 12 to 103 by axis.", "At a charge of 0 or above, the vacancy's holes can bond the anions around it in many ways. So further starting structures brought those anions together, or moved one towards the empty site. The most promising new structures, if any, were also relaxed in r²SCAN, and count where it finds them clearly lower. A still lower one isn't ruled out.", "O₂ is taken as no richer than at 1000 K and 1 bar, and all else is at 0 K.", "The remaining notes are on the crystal's structure and ground state.", "The gap in r²SCAN is typically 20 to 30% too narrow, by our tests."], "values": {"host_band_gap_eV": 3.25, "stable_charges": [2, -2], "transition_levels": [{"charges": "+2/-2", "above_valence_band_eV": 0.74, "below_conduction_band_eV": 2.51}], "formation_energy_with_fermi_level_at_valence_band_top_eV": {"+2": 3.82, "0": 5.43, "-2": 6.77}, "formation_energy_with_fermi_level_in_mid_gap_eV": 3.52, "growth_for_these_energies": {"favours_the_defect": "most", "chemical_potentials_from_elements_at_0_K_eV": {"Ba": -5.25}, "in_equilibrium_with": ["O₂ gas at 1000 K and 1 bar", "solid NiO from the Materials Project"]}, "opposite_growth": {"chemical_potentials_from_elements_at_0_K_eV": {"Ba": -3.98}, "in_equilibrium_with": ["solid BaO from the Materials Project", "solid BaNiO₂ from the Materials Project"], "adds_to_formation_energy_eV": 1.28}}, "structure": {"cell": {"a": 5.65, "c": 4.779}, "sites": [["Ba", "2c", "1/3", "2/3", 0.25], ["Ni", "2a", 0, 0, 0], ["O", "6h", 0.8533, 0.7066, 0.25]], "relaxed_in": "r²SCAN", "starting_structure": "a calculated one from the Materials Project"}, "ground_state": {"method": "r²SCAN", "program": "our DFT code", "energy_above_hull_meV_per_atom": 0, "magnetic_order": "none"}, "notes_on_the_results": {"notes": ["Aligned by the mean electrostatic potential, HSE06's valence-band top lies 1.19 eV below r²SCAN's, and its conduction-band bottom 0.45 eV above r²SCAN's, whose gap is 1.61 eV with the supercell's settings. Unless it is said below, a deep level stays put while those edges move, so its depth changes by that edge's shift.", "The level (+2/−2) takes more than one electron at once (negative U), and there the charge +1 lies 1.49 eV higher, 0 lies 0.13 eV higher and −1 lies 0.36 eV higher with its hole self-trapped (and its self-interaction taken out).", "At a charge of −2, its 12 nearest O (at first 2.83 to 3.01 Å away) move about 0.05 Å outwards. At a charge of +2, its 12 nearest O (at first 2.83 to 3.01 Å away) move by up to 0.2 Å outwards and 0.7 Å inwards, and 4 atoms have between them formed 2 O–O bonds of 1.44 Å.", "At a charge of 0 it or the atoms near it can rearrange, but the best such structure that was found misses being stable by 0.13 eV where it comes nearest: its 12 nearest O (at first 2.83 to 3.01 Å away) move by up to 0.2 Å outwards and 0.7 Å inwards, and two O have formed a bond of 1.45 Å.", "The following capture's numbers are only for information, and aren't settled, since one of its two states is never stable. At a charge of −1 the defect can capture an electron from the conduction-band bottom, which frees 2.87 eV. The atoms then move, by 2.0 amu^½ Å in mass-weighted distance, and give 0.51 eV to phonons, so the emission peaks at 2.36 eV. Of that relaxation, 0.37 eV is the correction for the cell's size, mostly for the ions' polarisation beyond it. The motion and its forces are only those within the cell. By the forces that set off that motion, the phonons' mean energy is 53 meV, and so the Huang–Rhys factor is 9.6. That makes the band 0.39 eV wide at half its height in the cold, and 0.44 eV at 300 K. The two states' parabolas cross 2.7 eV up, which is the classical barrier to capture without light. Any error in HSE06's gap passes into these energies. This capture is at the level (−1/−2), 0.38 eV above the valence-band top and 2.87 eV below the conduction-band bottom. That isn't among the levels above, since the state at a charge of −1 misses being stable by 0.36 eV where it comes nearest. In that state the hole traps itself. 31% of its orbital is on one O, with 30% in all on two Ni and 14% in all on two more O nearby. The first O's 2 bonds to Ni, of 1.87 Å, shorten by 0.04 Å, and its 3 bonds to Ba, of 2.78 to 2.87 Å, lengthen by between 0.07 and 0.13 Å.", "With the Fermi level at the valence-band top, the formation energy is 6.05 eV at a charge of +1 and 6.39 eV at −1. By these runs those charges are never stable.", "The level (+2/−2) lies inside r²SCAN's own valence band, and would leave the gap if it moved with that edge to HSE06's. The host's Ni may turn high-spin beside a defect, which wasn't sought, so lower states may have been missed. In such a compound of Ni, HSE06's gap may be too wide as well as too narrow, and the levels' depths err with it. The edges' error also passes into the formation energies of charged states, and of those with a shallow or localised carrier.", "The remaining notes are on the crystal's structure and ground state.", "The crystal's relaxation began in space group P6_3mc with 10 atoms in the primitive cell, and ended within 0.03 Å of the higher symmetry of space group P6_3/mmc."]}, "run_times": {"this_property": ["Our DFT code, r²SCAN single point (10 atoms, 80 k-points): 7 s on 4 vCPUs (AMD EPYC).", "Our DFT code, HSE06 single point with band energies (10 atoms, 80 k-points, bands at 2 k-points): 26 s on 16 vCPUs (AMD EPYC).", "Our DFT code, r²SCAN single point with band energies (10 atoms, 150 k-points, bands at 4 k-points): 11 s on 4 vCPUs (AMD EPYC).", "Our DFT code, r²SCAN DFPT Γ-point phonons, permittivity and Born charges with their ground state (10 atoms, 150 k-points, further k-points of its own for the field's response): 18 s on 16 vCPUs (AMD EPYC).", "Our DFT code, r²SCAN DFPT Γ-point phonons with their ground state (10 atoms, 576 k-points): 32 s on 16 vCPUs (AMD EPYC).", "pydefect, finite-size charge corrections, 31 runs: 2 to 7 s each on 4 vCPUs, summing to 86 s.", "Its runs, timed or not, include those on the perfect crystal, and any on an element, but not those behind its hull of competing phases."]}}